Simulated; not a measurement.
{"material": "amorphous Al₅₄Ti₄₆ oxide", "nominal_atomic_percent": {"Al": 19.78, "O": 63.37, "Ti": 16.85}, "how_its_cells_were_made": "The learned potential PET-MAD-S 1.6 cooled 6 melts of about 101 atoms (starting temperature 3000 to 3500 K) at 67 to 76 K/ps, with its pressure corrected to DFT's, to 45% of their starting temperature, and then to 300 K in a few ps. VASP, in r²SCAN+rVV10 without spin, then relaxed each glass's atoms and volume at 0 K. Springs kept the hot anions from pairing. So fast a quench leaves more disorder than a real glass has, and the composition may really crystallise or unmix.", "cell": "Number 4 of 6. One cell's values scatter about the glass's.", "atoms_in_the_cell": {"Al": 20, "O": 64, "Ti": 17}, "structure": {"method": "A learned potential's quench, last relaxed in r²SCAN+rVV10 by our DFT code.", "cubic_cell_side_angstrom": 10.377, "positions_angstrom": {"Al": [[0.9, 3.41, 9.75], [8.73, 5.02, 0.51], [8.93, 1.6, 5.5], [3.38, 7.31, 2.03], [8.7, 8.74, 8.14], [6.89, 8.74, 2.87], [6.97, 5.85, 8.73], [9.65, 1.1, 8.5], [3.76, 10.12, 3.18], [1.48, 2.56, 6.95], [7.3, 3.77, 3.39], [0.12, 9.05, 6.17], [6.91, 8.34, 0.09], [5.79, 0.94, 4.34], [5.87, 5.89, 1.39], [2.27, 0.97, 1.26], [9.23, 9.87, 0.87], [1.78, 4.36, 2.3], [3.37, 5.13, 10.18], [5.63, 8.66, 7.63]], "O": [[6.0, 2.48, 3.58], [8.44, 1.68, 7.32], [4.04, 0.85, 4.64], [4.22, 6.75, 3.45], [3.79, 8.98, 1.7], [9.26, 7.7, 6.74], [1.82, 4.64, 0.48], [0.7, 2.1, 8.52], [8.42, 3.88, 1.97], [1.82, 0.05, 2.77], [6.06, 1.62, 8.92], [2.37, 6.63, 6.37], [5.95, 4.53, 2.39], [1.12, 2.18, 0.78], [0.53, 3.25, 2.97], [0.59, 7.26, 8.74], [1.82, 8.96, 6.86], [9.83, 6.31, 1.14], [1.8, 4.0, 5.77], [9.89, 0.07, 5.07], [5.15, 7.79, 6.15], [7.2, 9.57, 7.71], [7.59, 7.88, 4.26], [5.66, 9.85, 3.38], [0.04, 2.53, 5.87], [9.17, 5.76, 3.82], [9.7, 8.62, 2.24], [5.05, 0.01, 6.89], [7.02, 5.46, 0.14], [0.38, 8.21, 4.44], [4.22, 6.25, 0.85], [6.38, 2.1, 1.1], [3.21, 8.92, 4.56], [3.97, 8.68, 8.36], [9.58, 0.77, 2.25], [2.97, 0.46, 10.08], [8.63, 8.48, 9.91], [5.77, 4.59, 8.29], [1.63, 7.32, 1.91], [2.25, 1.08, 6.48], [2.46, 7.96, 10.05], [8.77, 5.56, 8.93], [6.49, 7.51, 1.64], [4.36, 3.62, 10.34], [5.81, 2.73, 6.63], [9.67, 5.24, 6.09], [1.23, 5.49, 3.57], [6.35, 7.49, 8.94], [9.66, 3.59, 0.01], [4.39, 5.16, 5.85], [5.69, 9.66, 10.13], [3.87, 1.28, 2.04], [7.5, 9.74, 1.42], [7.16, 5.98, 6.89], [6.98, 4.97, 4.73], [3.23, 5.87, 8.59], [3.21, 3.19, 7.85], [0.95, 4.57, 8.24], [9.94, 9.91, 7.75], [8.74, 0.88, 10.05], [7.24, 0.83, 5.32], [8.67, 2.99, 4.37], [3.38, 3.86, 2.59], [0.52, 9.58, 0.26]], "Ti": [[10.37, 4.07, 4.75], [6.66, 1.03, 7.12], [2.4, 7.66, 8.1], [3.81, 9.33, 10.19], [0.19, 9.84, 3.41], [4.81, 2.96, 2.1], [3.83, 7.23, 5.12], [0.04, 6.86, 3.02], [10.11, 5.83, 7.79], [9.76, 2.56, 1.71], [0.64, 7.81, 0.3], [6.83, 0.83, 0.12], [6.04, 4.54, 6.26], [8.15, 6.49, 5.27], [2.88, 4.92, 6.9], [4.87, 3.04, 8.66], [3.34, 10.21, 6.09]]}}, "density": {"method": "The volume that VASP's r²SCAN+rVV10 gave after the learned potential's quench.", "known_error": "It was 4% from the measured density (root mean square) in 45 oxide glasses and dense films.", "g_per_cm3": 3.53}, "thermal_conductivity": {"method": "Calculated by the harmonic theory of Allen and Feldman, in r²SCAN+rVV10 without spin, by our plane-wave PAW DFT code. That relaxed the cell's atoms again at its volume, to 0.003 eV/Å, and found its force constants by perturbation theory, at 500 eV and Γ. They were interpolated to 4×4×4 wavevectors, with the long-ranged forces of the Born charges. A mode's diffusivity sums its couplings to the others by the heat flux, and we gave that sum's delta function a Gaussian's standard deviation of 1.4 meV, which is four spacings of the lower half of the modes. The modes have Bose–Einstein statistics, and the structure is frozen at every temperature. Anharmonicity, the long free paths of sound waves, any electrons' heat and a film's interfaces are left out.", "known_error": "It usually reads low, and it failed its check on films. For about 55 bulk oxide glasses at room temperature, it gave a median 0.8 of the measured value, and 0.65 to 1.1 for eight in ten. About a quarter of those were measured as diffusivities, which we multiplied by our own heat capacities. For 19 oxide and nitride films the median was 0.8 too, but that range was 0.5 to 1.6, and it predicted the changes between one laboratory's films no better than assuming none. In–Zn and In–Ga–Zn oxides read 0.45 to 0.75, and no oxide of Hf or Zr could be checked. Other temperatures are nearly unchecked, and the cold values can be much lower still, as Si₃N₄'s was at 100 K.", "at_300_k_w_per_m_k": 1.31, "along_x_y_and_z_at_300_k_w_per_m_k": [1.28, 1.24, 1.4], "by_temperature_w_per_m_k": {"100 K": 0.531, "150 K": 0.817, "200 K": 1.03, "250 K": 1.19, "300 K": 1.31, "400 K": 1.46, "500 K": 1.54, "600 K": 1.59}}, "dielectric_response": {"method": "Perturbation theory in r²SCAN+rVV10 by our DFT code, on a shifted 2×2×2 mesh, with the ions' part from the harmonic modes at Γ. One soft mode can dominate that part in a cell.", "known_error": "These weren't themselves checked against measurements. In 356 oxide cells both constants were a median 2% above those of a method in VASP, whose static constant erred by about 25% against measured oxides. That one was 1.6 to 1.8 times too high for five of nine films with much La or Zr, and only 0.4 to 0.6 of the four highest measured constants, those of Nb₂O₅, SrTa₂O₆, LaLuO₃ and a bismuth borate.", "electronic_dielectric_constant": 4.01, "static_dielectric_constant": 14.5, "mean_born_charges_e": {"Al": 3.11, "O": -2.18, "Ti": 4.55}}, "run_times": ["r²SCAN+rVV10 relaxation, perturbation theory with a field and Allen–Feldman sums in our DFT code (101 atoms): 526 s on 16 vCPUs (AMD EPYC)."]}